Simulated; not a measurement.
{"formula": "LaRu2As2", "space_group": "I4/mmm", "property": "surface energy and work function", "of": {"face": "(0 0 1)", "terminations": ["As, with 2 Ru at 1.23 Å beneath it as cut", "La, with As at 1.51 Å beneath it as cut"]}, "method": {"name": "r²SCAN on a slab", "program": "dft", "known_error": "In our r²SCAN tests, work functions were 0.2 eV too low on average and up to 0.7 (37 faces of 16 crystals), and five elements' mean surface energies within 21% of measurement; compounds' are untested."}, "notes": ["The surface stress is rough: in our test on one face of a metal, it went from 0.8 to 1.9 N/m with the mesh and the thickness.", "The cut breaks 22.9 La–As (3.32 Å) and 22.9 La–Ru (3.44 Å) bonds per nm², for the two new faces together.", "The slab's two sides differ, so its energy and stress are their means, and any pair of numbers is in the order of the terminations.", "The slab is bare and stoichiometric. A learned potential (PET-OMat) chose its cut and starting positions, from which r²SCAN relaxed it, with its middle held. A reconstruction may have been missed, and no other thickness was tried."], "values": {"mean_surface_energy_J_per_m2": 0.88, "work_function_eV": [4.8, 2.41], "mean_tensile_surface_stress_averaged_over_directions_N_per_m": -0.1, "outer_atoms_move_out_from_slab_middle_A": [{"As": -0.08}, {"La": -0.48}]}, "structure": {"cell": {"a": 4.175, "c": 10.941}, "sites": [["La", "2a", 0, 0, 0], ["Ru", "4d", 0, 0.5, 0.25], ["As", "4e", 0, 0, 0.362]], "relaxed_in": "r²SCAN", "starting_structure": "a calculated one from the Materials Project", "slab": {"atoms": 15, "thickness_A": 16.4, "surface_cell": {"a": 4.18, "b": 4.18, "gamma": 90.0}}}, "ground_state": {"method": "r²SCAN", "program": "dft", "energy_above_hull_meV_per_atom": 8, "magnetic_order": "none"}, "notes_on_the_results": {"notes": ["Another cut of this face gives 0.83 J/m²."]}, "run_times": {"this_property": ["The learned potential PET-OMat, first guess at the structure, which DFT may not use (5 atoms): 8 s on 4 vCPUs (AMD EPYC).", "The learned potential PET-OMat, screening and relaxations of candidate slabs, 3 runs (at most 112 atoms): from 46 s (1 face) to 2.6 min (12 faces) on 16 vCPUs (AMD EPYC), summing to 4.2 min.", "r²SCAN relaxation in a fixed cell, 5 runs (cell with vacuum): from 17 s (15 atoms, 81 k-points, 5 steps) to 83 s (30 atoms, 45 k-points, 8 steps) on 16 vCPUs (AMD EPYC), summing to 4.8 min.", "r²SCAN single point, 4 runs: from 41 s (5 atoms, 2,028 k-points) to 71 s (5 atoms, 2,184 k-points) on 4 vCPUs (AMD EPYC), summing to 3.6 min.", "r²SCAN single point, 6 runs: from 18 s (10 atoms, 1,105 k-points) to 81 s (40 atoms, 65 k-points, cell with vacuum) on 16 vCPUs (AMD EPYC), summing to 4.5 min.", "Together these used 3.8 vCPU-hours.", "These runs were for 5 cuts of its faces together."]}}